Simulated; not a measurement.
{"formula": "KNbH2Cl8", "space_group": "P-1", "property": "electric field gradients and quadrupole couplings", "method": {"name": "r²SCAN+rVV10", "program": "dft", "known_error": "In our tests on 74 crystals, 83 quadrupole couplings of various elements lay typically 10% from the measured ones, and within 25% four times in five, though small ones can be far off."}, "notes": ["The gradients are for atoms at rest. Vzz is the tensor's principal value of largest size. A coupling is the size of eQVzz/h, for the isotope's tabulated quadrupole moment Q (Stone, IAEA, INDC(NDS)-0833, 2021). A site's number counts its element's sites in the structure's order.", "Our tests had no ²H.", "The remaining notes are on the crystal's structure and ground state.", "The gap of a halide in r²SCAN+rVV10 is typically 25 to 35% too narrow, by our tests."], "caution": "Some of these results are doubtful; see the notes after them.", "structure": {"cell": {"a": 6.384, "b": 6.96, "c": 6.593, "alpha": 91.58, "beta": 94.8, "gamma": 99.74}, "sites": [["K", "1a", 0, 0, 0], ["Nb", "1e", 0.5, 0.5, 0], ["H", "2i", 0.3633, 0.8156, 0.6257], ["Cl", "2i", 0.1912, 0.8892, 0.5829], ["Cl", "2i", 0.1689, 0.4145, 0.8066], ["Cl", "2i", 0.3958, 0.7866, 0.1242], ["Cl", "2i", 0.3566, 0.3266, 0.2798]], "relaxed_in": "r²SCAN+rVV10", "starting_structure": "a calculated one from the Alexandria database"}, "values": {"sites": {"K": {"Vzz_1e21_V_per_m2": 0.55, "asymmetry": 0.88, "isotope": "39K", "quadrupole_coupling_size_MHz": 0.804, "highest_NQR_line_MHz": 0.451}, "Nb": {"Vzz_1e21_V_per_m2": 3.17, "asymmetry": 0.48, "isotope": "93Nb", "quadrupole_coupling_size_MHz": 24.5, "highest_NQR_line_MHz": 4.01}, "H": {"Vzz_1e21_V_per_m2": 2.22, "asymmetry": 0.02, "isotope": "2H", "quadrupole_coupling_size_MHz": 0.153, "highest_NQR_line_MHz": 0.116}, "Cl1": {"Vzz_1e21_V_per_m2": 29.3, "asymmetry": 0.09, "Vzz_axis": "towards a neighbouring H", "isotope": "35Cl", "quadrupole_coupling_size_MHz": 57.8, "highest_NQR_line_MHz": 28.9}, "Cl2": {"Vzz_1e21_V_per_m2": 6.54, "asymmetry": 0.33, "Vzz_axis": "towards a neighbouring Nb", "isotope": "35Cl", "quadrupole_coupling_size_MHz": 12.9, "highest_NQR_line_MHz": 6.58}, "Cl3": {"Vzz_1e21_V_per_m2": 7.57, "asymmetry": 0.17, "Vzz_axis": "towards a neighbouring Nb", "isotope": "35Cl", "quadrupole_coupling_size_MHz": 15.0, "highest_NQR_line_MHz": 7.52}, "Cl4": {"Vzz_1e21_V_per_m2": 7.6, "asymmetry": 0.3, "Vzz_axis": "towards a neighbouring Nb", "isotope": "35Cl", "quadrupole_coupling_size_MHz": 15.0, "highest_NQR_line_MHz": 7.61}}}, "ground_state": {"method": "r²SCAN+rVV10", "program": "dft", "energy_above_hull_meV_per_atom": 8, "magnetic_order": "none"}, "notes_on_the_results": {"notes": ["By Löwdin's projections, Cl1's p orbital along the axis of Vzz holds 1.41 electrons, and the two across it 1.98 each on average; Cl3's p orbital along the axis of Vzz holds 1.71 electrons, and the two across it 1.83 each on average; Cl4's p orbital along the axis of Vzz holds 1.71 electrons, and the two across it 1.83 each on average. These counts move charge from anions to cations, so they compare only between sites with like neighbours, and to about 0.03 electron. In our tests such counts followed large changes of a gradient, but not always those of about 10%.", "Where the asymmetry is near 1, Vzz's sign and axis say little.", "The remaining notes are on the crystal's structure and ground state.", "The crystal's relaxation moved far from the starting structure."]}, "run_times": {"this_property": ["r²SCAN+rVV10 single point with electric field gradients (12 atoms, 144 k-points): 11 s on 16 vCPUs (Intel Xeon).", "r²SCAN+rVV10 single point (12 atoms, 144 k-points): 15 s on 16 vCPUs (Intel Xeon).", "Together these used 6.9 vCPU-minutes."]}}